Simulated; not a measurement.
{"formula": "BiScS3", "space_group": "P2_1/m", "property": "point defect", "of": {"defect": "Bi vacancy"}, "method": {"name": "HSE06 supercell at one k-point, with the atoms held where r²SCAN+rVV10 left them after a search in PBEsol, and corrected for its size", "program": "VASP 6.6.1, with our DFT code for the band gap and the permittivities, and pydefect 0.10.1 for the correction"}, "notes": ["Charges from +3 to −3 were calculated, in a supercell of 50 atoms whose images lie 10.0 Å apart. There, at one mean-value k-point, away from Γ, VASP relaxed 53 defect structures with PBEsol, and then, with r²SCAN+rVV10, the best at each charge that the defect held. A relaxation stops, often at its first step in the second functional, once it is predicted to gain under 4 meV more in the first or 8 meV in the second, and that gain is counted. One that runs out of steps may have up to 50 meV left. The size correction (after Kumagai and Oba) uses a static permittivity of 13 to 47 by axis.", "The remaining notes are on the crystal's structure and ground state.", "Without spin–orbit coupling, the gap in r²SCAN+rVV10 of a compound of Pb, Bi or Po can be far wider than the real one, as it is in PbTe and Bi₂Te₃.", "With spin–orbit coupling a gap in r²SCAN+rVV10 is usually too narrow, so it needn't be nearer the real one than the gap without."], "caution": "Some of these results are doubtful; see the notes after them.", "values": {"host_band_gap_eV": 1.81, "stable_charges": null, "transition_levels": [{"charges": "+3/+1", "above_valence_band_eV": null, "below_conduction_band_eV": null}, {"charges": "+1/-1", "above_valence_band_eV": 0.79, "below_conduction_band_eV": 1.02}, {"charges": "-1/-3", "above_valence_band_eV": 1.03, "below_conduction_band_eV": 0.78}]}, "structure": {"cell": {"a": 6.365, "b": 3.831, "c": 10.6, "beta": 103.85}, "sites": [["Bi", "2e", 0.1316, 0.25, 0.1599], ["Sc", "2e", 0.2622, 0.25, 0.5174], ["S", "2e", 0.5184, 0.25, 0.3557], ["S", "2e", 0.7262, 0.25, 0.9698], ["S", "2e", 0.9536, 0.25, 0.6301]], "relaxed_in": "r²SCAN+rVV10", "starting_structure": "a calculated one from the Alexandria database"}, "ground_state": {"method": "r²SCAN+rVV10", "program": "our DFT code", "energy_above_hull_meV_per_atom": 50, "magnetic_order": "none"}, "notes_on_the_results": {"notes": ["VASP then ran HSE06 on seven of the defect's structures and on the perfect cell, with the atoms held. Those are the states that were stable in r²SCAN or might become so, and the hybrid hasn't tested any other charge. The valence-band top is the perfect cell's highest level, moved by r²SCAN's step from its k-point to the true top, and the gap of 1.8 eV is HSE06's by our DFT code. These values leave out spin–orbit coupling, which narrows the ground state's gap by 0.29 eV.", "As the Fermi level rises through the gap, the defect's charge seems to go from +3 to +1, then −1, then −3. (+3/+1) isn't settled: at a charge of +2, its electron might trap itself in so polar a crystal, and no distortion that would trap it was calculated. Whatever that state's energy, the charges +3 and +1 cross 0.17 eV above the valence-band top and 1.64 eV below the conduction-band bottom. The charge of +1 may not be stable at all, since the state at a charge of +2 may lie lower. (+1/−1) lies 0.79 eV above the valence-band top and 1.02 eV below the conduction-band bottom. It takes more than one electron at once (negative U), and there the charge 0 lies 0.45 eV higher. (−1/−3) lies 1.03 eV above the valence-band top and 0.78 eV below the conduction-band bottom. It takes more than one electron at once (negative U), and there the charge −2 lies 0.71 eV higher.", "Counting from the valence-band top, the study from r²SCAN+rVV10's energies, in the same gap, has (+3/+1) unsettled at 0.05 eV; (+1/−1) at 0.66 eV; (−1/−3) at 0.92 eV.", "At a charge of −3, its 6 nearest S (at first 2.64 to 3.08 Å away) move about 0.05 Å outwards. At a charge of −1, one S atom nearby moves 1.1 Å towards the site, and then has 1 S at 2.06 Å, while one other S atom moves 0.9 Å towards the site. At a charge of +1, one S atom nearby moves 2.4 Å, into the empty site, and then has 2 S at 2.07 to 2.10 Å. At a charge of +3, one S atom nearby moves 3.5 Å, into the empty site, and then has 3 S at 2.02 to 2.24 Å.", "At a charge of +3 at least one starting structure didn't settle, or rearranged the whole cell, and is left out. At a charge of −1 or above, the vacancy's holes can bond the anions around it in many ways. So further starting structures brought those anions together, or moved one towards the empty site. The most promising new structures, if any, were also relaxed in r²SCAN+rVV10, and count where it finds them clearly lower. A still lower one isn't ruled out.", "At a charge of +3 it has in effect become S on Bi's site beside a vacancy of S. No barrier to that change was calculated, so a plain vacancy may persist, with other levels. Only the nearest neighbours are listed, so longer bonds may be left out."], "on_the_method": {"known_error": "This sort of defect wasn't checked systematically, but donors' levels deeper than 0.1 eV were 0.3 eV from measured ones on average, and anion vacancies' 0.5 eV."}}, "run_times": {"this_property": ["Our DFT code, r²SCAN single point, 2 runs (10 atoms): 9 s (36 k-points) and 20 s (150 k-points) on 4 vCPUs (AMD EPYC).", "Our DFT code, r²SCAN single point with band energies (10 atoms, 36 k-points, bands at 101 k-points): 8 s on 16 vCPUs (AMD EPYC).", "Our DFT code, r²SCAN single point with band energies, 2 runs (10 atoms, 36 k-points): 10 s (bands at 24 k-points) and 13 s (bands at 10 k-points) on 4 vCPUs (AMD EPYC).", "Our DFT code, HSE06 single point with band energies (10 atoms, 60 k-points, bands at 1 k-point): 2.0 min on 16 vCPUs (AMD EPYC).", "Our DFT code, r²SCAN single point with band energies (10 atoms, 80 k-points, bands at 4 k-points): 11 s on 4 vCPUs (AMD EPYC).", "Our DFT code, r²SCAN DFPT Γ-point phonons, permittivity and Born charges with their ground state (10 atoms, 60 k-points, further k-points of its own for the field's response): 32 s on 16 vCPUs (AMD EPYC).", "pydefect, finite-size charge corrections, 69 runs: 2 to 4 s each on 4 vCPUs (AMD EPYC), summing to 3.0 min.", "Its runs, timed or not, include those on the perfect crystal, and the semilocal search for the defect's structures."]}}